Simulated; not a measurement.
{"formula": "CuHg2AlSe4", "space_group": "I-4", "property": "doping limits", "method": {"name": "r²SCAN+rVV10 supercells of the charged native defects, at one k-point, corrected for their size, and set against HSE06's band edges", "program": "VASP 6.6.1, with our DFT code for the band edges and the permittivity, and pydefect 0.10.1 for the correction", "known_error": "Where two crystals' limits differed by 0.75 eV or more, the one with the lower value had reached the higher measured carrier density in 26 of 26 p-type pairs, mostly against three oxides, and 36 of 47 n-type ones, and in wide gaps the limits can be too hopeful by 0.7 eV or more."}, "notes": ["The limits are from vacancies of Cu, Hg, Al and Se; interstitial Cu, Hg, Al and Se; the antisites Se on Cu, Se on Hg, Se on Al, Cu on Se, Hg on Se, Hg on Cu, Al on Se, Al on Cu, Al on Hg, Cu on Hg, Cu on Al and Hg on Al. Net charges are in brackets, with any spin. With its electrons paired, each is taken at its usual charges, or, if it has none, at growing charges of both signs, up to one that is too great for it, and beyond 4 only as far as its ions' full charges lead. Unpaired electrons are tried where one of those states has a level for them. A listed state needn't be the defect's stable one anywhere in the gap, and at a high charge may include carriers that the host traps beside it. The supercell has 48 atoms, and its images lie 10.9 Å apart. There, at one mean-value k-point, away from Γ, VASP relaxed 76 defect structures with PBEsol, and then, with r²SCAN+rVV10, each defect's best at each charge that it held. A relaxation stops, often at its first step in the second functional, once it is predicted to gain under 4 meV more in the first or 8 meV in the second, and that gain is counted. One that runs out of steps may have up to 50 meV left. The size correction (after Kumagai and Oba) uses a static permittivity of 16.1 to 18.8 by axis, from our DFT code's perturbation theory with r²SCAN. That functional gives this crystal a direct gap of only 0.18 eV, so the permittivity is a rough one, from a coarse k-mesh that avoids the points of high symmetry.", "A limit is the Fermi level at which the first of these native defects costs nothing, and says nothing of whether a dopant dissolves or is shallow.", "The remaining notes are on the crystal's structure and ground state.", "r²SCAN+rVV10 puts Cu's and Ag's filled d levels too high, so such a compound's gap is typically 0.6 to 1.1 eV too narrow, and can close."], "caution": "Some of these results are doubtful; see the notes after them.", "structure": {"cell": {"a": 5.887, "c": 11.466}, "sites": [["Cu", "2a", 0, 0, 0], ["Hg", "2b", 0, 0, 0.5], ["Hg", "2c", 0, 0.5, 0.25], ["Al", "2d", 0, 0.5, 0.75], ["Se", "8g", 0.21, 0.2506, 0.8758]], "relaxed_in": "r²SCAN+rVV10", "starting_structure": "a calculated one from the Alexandria database"}, "values": {"host_band_gap_eV": 0.87, "p_type_limit_above_valence_band_eV": 0.18, "n_type_limit_below_conduction_band_eV": -0.04, "growth_for_these_limits": "the best for each doping"}, "ground_state": {"method": "r²SCAN+rVV10", "program": "our DFT code", "energy_above_hull_meV_per_atom": 7, "magnetic_order": "none"}, "notes_on_the_results": {"notes": ["Aligned by the mean electrostatic potential, HSE06's valence-band top lies 0.49 eV below r²SCAN+rVV10's, and its conduction-band bottom 0.23 eV above r²SCAN+rVV10's, whose gap is 0.16 eV with the supercell's settings. These values leave out spin–orbit coupling, which narrows the ground state's gap by 0.05 eV. The chemical potentials are bounded by the crystal's competing phases, calculated in our DFT code with r²SCAN+rVV10 at 0 K. Any lower form of its own formula is ignored. These energies put the crystal 7 meV per atom above its competing phases of other formulas, which is within the functional's error, so it is taken as level with them, which narrows the chemical potentials' range or fixes them.", "p-type limit: 0.18 eV, counted from the valence-band top into the gap. With the Fermi level there, Hg on Cu (+) costs nothing. By HSE06's edges that is too near the edge to tell whether p-type doping is hindered. This is with chemical potentials, counted from the elements at 0 K, of −0.32 eV for Cu, −0.44 eV for Hg, −2.49 eV for Al and −0.07 eV for Se, in equilibrium with solid HgSe from the Materials Project, solid CuAlSe₂ from the Materials Project, solid Cu₂AlSe₃ from OQMD and solid HgAl₂Se₄ from the Materials Project. The limit depends on how stable solid Cu₂AlSe₃ really is, for which only a predicted structure was used.", "In that growth, with the Fermi level at the valence-band top, the formation energies, in the order in which the donors would pin it, are −0.18 eV for Hg on Cu (+), −0.32 eV for Al on Cu (2+), −0.13 eV for Al on Hg (+), 0.91 eV for interstitial Al (3+), 1.02 eV for interstitial Hg (2+), 0.51 eV for interstitial Cu (+), 1.16 eV for Se on Hg (2+), 1.76 eV for Se on Cu (3+), 1.19 eV for Hg on Se (2+), 1.54 eV for the Se vacancy (2+), 3.21 eV for Al on Se (3+), 1.14 eV for Se on Al (+), 1.20 eV for Se on Hg (+, spin 1/2), 1.29 eV for Se on Cu (+), 4.11 eV for Al on Se (2+, spin 1/2), 2.09 eV for Hg on Se (+, spin 1/2), 2.31 eV for Cu on Se (+), 2.38 eV for interstitial Hg (+, spin 1/2) and 4.35 eV for Al on Se (+). Where a defect costs more at a greater charge, by these energies it never takes that charge with the Fermi level in the gap. Hg on Cu (+) has 4 Se at 2.64 Å, where Cu had 4 Se at 2.39 Å.", "n-type limit: −0.04 eV, counted from the conduction-band bottom into the gap, and so inside the band. Only with the Fermi level there would the Cu vacancy (−) and Cu on Hg (−) cost nothing. By HSE06's edges that is too near the edge to tell whether n-type doping is hindered. This is with chemical potentials, counted from the elements at 0 K, of −0.08 eV for Cu, 0.00 eV for Hg, −1.85 eV for Al and −0.51 eV for Se, in equilibrium with elemental Hg, solid HgSe from the Materials Project and solid CuAlSe₂ from the Materials Project.", "In that growth, with the Fermi level at the conduction-band bottom, the formation energies, in the order in which the acceptors would pin it, are 0.04 eV for the Cu vacancy (−), 0.04 eV for Cu on Hg (−), 0.49 eV for Cu on Al (2−), 0.55 eV for the Hg vacancy (2−), 0.37 eV for Hg on Al (−), 0.39 eV for Cu on Al (−, spin 1/2), 1.42 eV for the Al vacancy (3−), 1.73 eV for the Se vacancy (2−), 1.77 eV for the Al vacancy (2−, spin 1/2), 2.84 eV for Hg on Se (2−), 4.52 eV for Cu on Se (3−), 1.69 eV for the Se vacancy (−, spin 1/2), 3.38 eV for Cu on Se (2−, spin 1/2), 3.41 eV for interstitial Se (2−), 6.28 eV for Al on Se (3−), 2.22 eV for Cu on Se (−), 2.42 eV for Hg on Se (−, spin 1/2), 5.09 eV for Al on Se (2−, spin 1/2), 3.07 eV for interstitial Se (−, spin 1/2) and 3.83 eV for Al on Se (−). Where a defect costs more at a greater charge, by these energies it never takes that charge with the Fermi level in the gap. For a lower form of Al on Se (3−) there is only a rough estimate from PBEsol, by which it would pin the Fermi level later. Around the Cu vacancy (−), its 4 nearest Se (at first 2.39 Å away) move about 0.15 Å inwards.", "Se on Cu (2+), Se on Hg (4+), Se on Hg (3+), Se on Al (3+), Se on Al (2+), Cu on Se (3+), Cu on Se (2+), Hg on Se (4+), Hg on Se (3+), Al on Se (5+), Al on Se (4+) and the Hg vacancy (−) are left out, since each doesn't hold that charge here, and takes electrons from the valence band or from distant atoms. Hg on Se (4−) and Hg on Se (3−) are left out, since each doesn't hold that charge here, and gives electrons to the conduction band or to distant atoms. Whether a defect holds a charge was tested only in PBEsol or r²SCAN, so a state that is left out might be held with the Fermi level between r²SCAN's band edge and HSE06's. Both limits lie beyond r²SCAN's own band edges, so such a state could pin the Fermi level sooner. A hole or an electron in a wide orbital that is made of a band's own states is taken to move with that band's edge from r²SCAN to HSE06. The formation energies above include that change, which is 0.23 eV for interstitial Hg (+, spin 1/2), 0.49 eV for Al on Se (2+, spin 1/2), 0.49 eV for the Al vacancy (2−, spin 1/2), 0.46 eV for Cu on Se (3−), 0.23 eV for Cu on Se (2−, spin 1/2), 0.46 eV for Al on Se (3−) and 0.23 eV for Al on Se (2−, spin 1/2)."]}, "run_times": {"this_property": ["Our DFT code, r²SCAN single point, 2 runs (8 atoms): 8 s (4×4×4 k-mesh) and 17 s (200 k-points) on 4 vCPUs (AMD EPYC).", "Our DFT code, r²SCAN single point with band energies, 4 runs (8 atoms): from 13 s (128 k-points, bands at 3 k-points) to 29 s (128 k-points, bands at 97 k-points) on 4 vCPUs (AMD EPYC), summing to 69 s.", "Our DFT code, HSE06 single point with band energies, 2 runs (8 atoms, 75 k-points): 59 s (bands at 1 k-point) and 81 s (bands at 3 k-points) on 16 vCPUs (AMD EPYC).", "Our DFT code, HSE06 single point (8 atoms, 75 k-points): 58 s on 16 vCPUs (AMD EPYC).", "Our DFT code, r²SCAN DFPT permittivity and Born charges with their ground state (8 atoms, 4×4×4 k-mesh): 3.1 min on 16 vCPUs (AMD EPYC).", "Our DFT code, r²SCAN DFPT Γ-point phonons with their ground state (8 atoms, 4×4×4 k-mesh): 12 min on 16 vCPUs (AMD EPYC).", "pydefect, finite-size charge corrections, 115 runs: 2 to 4 s each on 4 vCPUs, summing to 4.1 min.", "Its runs, timed or not, include those on the perfect crystal, and any on an element, but not those behind its hull of competing phases."]}}